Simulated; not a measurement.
{"formula": "CaCrO4", "space_group": "I4_1/amd", "property": "relaxed structure and formation energy", "method": {"name": "r²SCAN", "program": "dft", "known_error": "On oxides and halides in our tests, it missed measured formation enthalpies by 0.07 eV per atom and volumes by 1% on average. Its competing phases and elements may have used any of our builds. Put on one zero, their energies agreed within 0.13 meV per atom in nine of ten, but about one magnetic run in fifty ended in another state."}, "notes": ["A learned potential took the relaxation's first steps, and DFT finished it. No distortion of lower symmetry was looked for, except any that an order of spins or orbitals brings, so the crystal may be unstable against one.", "The hull is built from a list of measured and predicted phases of these elements, in the same method. Most of those were relaxed by a learned potential and then loosely by DFT, which in a few left the potential's cell as it was.", "In our tests the cohesive energies of 22 transition metals missed by 0.4 eV per atom on average, and a compound carries its elements' errors in proportion.", "The formation energy is relative to fcc Ca, antiferromagnetic bcc Cr and O₂ molecules.", "In a chromate or an alkali metal's vanadate, the gap in r²SCAN can be too wide, as four were by 15 to 23% in our tests."], "structure": {"origin_choice": 2, "cell": {"a": 7.23, "c": 6.254}, "sites": [["Ca", "4a", 0, 0.75, 0.125], ["Cr", "4b", 0, 0.25, 0.375], ["O", "16h", 0, 0.0702, 0.2154]], "relaxed_in": "r²SCAN", "before_relaxation": {"source": "a measured one from the Crystallography Open Database", "space_group": "I4_1/amd", "origin_choice": 2, "cell": {"a": 7.25, "c": 6.34}, "sites": [["Ca", "4a", 0, 0.75, 0.125], ["Cr", "4b", 0, 0.25, 0.375], ["O", "16h", 0, 0.08, 0.215]]}}, "values": {"formation_energy_eV_per_atom": -2.529, "energy_above_hull_meV_per_atom": 0, "cohesive_energy_eV_per_atom": 5.35, "band_gap_eV": 2.6, "gap_is_direct": true, "least_direct_gap_eV": 2.6, "density_g_per_cm3": 3.17, "volume_Å3_per_atom": 13.62, "magnetic_order": "none", "dimensions_of_bonding": 3, "is_polar": false, "nearest_neighbours_Å": {"Cr–O": 1.64, "Ca–O": 2.38}, "neighbours": {"Ca": "8 O (4 at 2.38 and 4 at 2.49 Å) [distorted CaO₈ triangular dodecahedron]", "Cr": "4 O at 1.64 Å [CrO₄ tetrahedron, angles 105 to 112°]", "O": "1 Cr at 1.64 Å and 2 Ca at 2.38 and 2.49 Å"}, "shortest_distances_of_other_pairs_Å": {"Ca–Cr": 3.13, "Ca–Ca": 3.94, "Cr–Cr": 3.94}, "lowest_mixture_of_other_formulas": [{"formula": "Ca2Cr2O7", "space_group": "P-1", "share_of_atoms": 0.917, "formation_energy_eV_per_atom": -2.568, "structure_is_by_analogy": true}, {"formula": "O2", "space_group": "C2/m", "share_of_atoms": 0.083, "formation_energy_eV_per_atom": -0.028, "structure_is_from": "the Materials Project"}], "energy_above_that_mixture_meV_per_atom": -173}, "measured": ["Measured at an unlisted temperature: a = 7.250 Å and c = 6.340 Å (Zeitschrift für Kristallographie 83, 161, 1932; COD 1010939). Cells that old were often given in kX units, and so may be 0.2% too short. The relaxed volume is 1.9% smaller. In the measured cell, the relaxed fractional coordinates put every atom within 0.08 Å of its measured place. One Cr atom's 4 nearest O in the measured crystal lie at a mean of 1.60 Å, and in the relaxed one the same atoms lie at a mean of 1.64 Å. Either the calculation or the measurement may be at fault, since published coordinates are often much less sure than the cell.", "The measured bulk modulus is 103.7 GPa, at room temperature, by x-ray diffraction under pressure, on a powder (Long et al., Journal of Physics: Condensed Matter, 2006).", "The measured quadrupole coupling of its Ca atoms is 0.96 MHz, for ⁴³Ca, by solid-state nuclear magnetic resonance, on a powder (Widdifield et al., Physical Chemistry Chemical Physics, 2014).", "The measured quadrupole coupling of its Cr atoms is 4.55 MHz, for ⁵³Cr, at 295 K, by nuclear magnetic resonance (quoted by Bastow et al., Physical Review Materials, 2023).", "The measured isotropic chemical shift of its Ca atoms is −65.4 ppm, relative to aqueous CaCl₂, by solid-state NMR, on a powder (Widdifield et al., 2014).", "The measured span of the chemical-shift tensor of its Ca atoms is 87 ppm, by solid-state NMR, on a powder (Widdifield et al., 2014).", "Measured: density 3.12 g/cm³.", "Measured: density 3.22 g/cm³ (293 K).", "Measured: formation enthalpy -1379 kJ/mol (298.15 K).", "Measured: formation enthalpy -1379.1 kJ/mol (single crystal, 298 K).", "Measured: volume 13.89 Å³/atom (diffraction)."], "notes_on_the_results": {"notes": ["Through its 8 O, Ca shares edges with 4 Ca and 2 Cr, and corners with 4 Cr. Through its 4 O, Cr shares edges with 2 Ca, and corners with 4 Ca.", "Another structure of this formula, one built by analogy with a form of CaMoO₄, in space group I4_1/a, lies 26 meV per atom above the crystal.", "The relaxed crystal is itself among the listed phases, one from the Materials Project, and the Materials Project or the COD lists a sample in its space group.", "No moments survive from a start with parallel spins.", "The band gap is direct, at Γ."]}, "run_times": {"relaxation_and_ground_state": ["r²SCAN single point, 2 runs (12 atoms): 6 s (256 k-points) and 8 s (4×4×4 k-mesh, spin-polarised) on 4 vCPUs.", "r²SCAN relaxation (12 atoms, 4×4×4 k-mesh, 6 steps): 9 s on 4 vCPUs (Intel Xeon Platinum 8124M).", "r²SCAN single point with band energies (12 atoms, 4×4×4 k-mesh, bands at 60 k-points): 3 s on one H100 GPU.", "r²SCAN single point with band energies (12 atoms, 4×4×4 k-mesh, bands at 3 k-points): 4 s on 4 vCPUs (AMD EPYC 9R45).", "Together these used 1.8 vCPU-minutes and 3 s of an H100."]}}